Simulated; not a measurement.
{"material": "amorphous Al₄₄Ta₃₉Hf₁₇ oxide", "nominal_atomic_percent": {"Al": 14.79, "Hf": 5.71, "O": 66.39, "Ta": 13.11}, "how_its_cells_were_made": "The learned potential PET-MAD-S 1.6 cooled 6 melts of about 101 atoms (starting temperature 3800 to 4500 K) at 83 to 98 K/ps, with its pressure corrected to DFT's, to 45% of their starting temperature, and then to 300 K in a few ps. VASP, in r²SCAN+rVV10 without spin, then relaxed each glass's atoms and volume at 0 K. Springs kept the hot anions from pairing. So fast a quench leaves more disorder than a real glass has, and the composition may really crystallise or unmix.", "cell": "Number 3 of 6. One cell's values scatter about the glass's.", "atoms_in_the_cell": {"Al": 15, "Hf": 5, "O": 65, "Ta": 13}, "structure": {"method": "A learned potential's quench, last relaxed in r²SCAN+rVV10 by our DFT code.", "cubic_cell_side_angstrom": 10.502, "positions_angstrom": {"Al": [[1.78, 0.15, 0.03], [10.13, 6.62, 7.3], [6.16, 5.08, 1.89], [2.61, 1.53, 8.3], [8.87, 2.54, 4.52], [10.35, 0.63, 2.78], [0.57, 3.06, 10.03], [4.75, 2.36, 2.49], [4.77, 10.33, 7.58], [0.56, 7.09, 2.22], [7.27, 0.58, 2.69], [6.38, 7.93, 3.38], [4.79, 6.01, 9.35], [2.89, 10.37, 2.62], [7.12, 8.52, 8.61]], "Hf": [[9.05, 9.49, 0.3], [5.93, 4.24, 4.94], [7.73, 2.51, 10.24], [9.45, 4.11, 2.01], [8.62, 6.23, 4.65]], "O": [[9.22, 5.63, 0.55], [10.0, 2.35, 3.16], [4.38, 5.84, 1.99], [2.27, 9.44, 9.21], [6.9, 8.5, 6.8], [7.07, 3.25, 6.35], [7.4, 0.5, 0.01], [0.94, 4.15, 0.91], [1.87, 1.85, 9.92], [3.88, 7.54, 9.88], [0.88, 1.44, 7.62], [6.79, 5.9, 5.87], [10.05, 7.41, 5.7], [5.73, 0.25, 6.14], [9.28, 5.19, 6.54], [4.18, 0.95, 8.87], [2.36, 7.69, 6.08], [6.21, 6.86, 8.49], [3.19, 0.52, 6.84], [1.33, 0.32, 1.82], [1.38, 5.07, 5.96], [8.68, 0.06, 6.33], [2.75, 3.14, 7.54], [5.61, 3.77, 3.03], [0.54, 9.5, 6.94], [8.65, 9.46, 8.69], [5.74, 2.42, 10.01], [7.79, 4.28, 9.01], [2.34, 4.98, 3.34], [8.84, 6.86, 8.44], [8.25, 4.14, 4.08], [3.66, 0.05, 0.81], [2.34, 10.18, 4.48], [4.28, 8.66, 7.29], [7.55, 3.81, 1.39], [8.84, 0.17, 1.99], [5.94, 1.29, 1.79], [2.02, 6.64, 1.29], [7.63, 8.02, 10.4], [0.12, 3.82, 8.43], [3.54, 4.93, 10.1], [4.32, 5.62, 5.26], [1.09, 6.91, 8.24], [6.11, 5.63, 0.14], [9.94, 5.89, 3.03], [7.9, 8.1, 4.42], [1.35, 7.45, 3.83], [6.5, 9.78, 3.51], [3.95, 6.25, 7.73], [10.22, 8.33, 1.34], [1.74, 2.41, 5.11], [10.31, 9.99, 4.13], [4.57, 2.79, 5.29], [3.14, 8.67, 2.56], [3.92, 1.1, 3.37], [0.02, 0.01, 9.83], [9.76, 2.68, 6.04], [5.27, 7.97, 4.82], [7.68, 1.28, 4.26], [6.88, 6.17, 3.13], [9.62, 2.64, 0.43], [8.69, 1.89, 8.4], [5.65, 8.13, 1.74], [5.86, 9.77, 8.98], [3.49, 3.04, 1.58]], "Ta": [[9.84, 0.21, 7.85], [8.54, 3.6, 7.37], [3.29, 1.42, 5.2], [1.1, 3.34, 6.76], [3.93, 7.6, 1.32], [2.48, 6.05, 4.81], [0.94, 8.92, 5.16], [5.37, 7.12, 6.49], [7.18, 9.86, 5.38], [2.68, 7.88, 8.21], [7.91, 6.16, 9.91], [2.75, 4.71, 1.25], [5.37, 0.62, 10.37]]}}, "density": {"method": "The volume that VASP's r²SCAN+rVV10 gave after the learned potential's quench.", "known_error": "It was 4% from the measured density (root mean square) in 45 oxide glasses and dense films.", "g_per_cm3": 6.72}, "thermal_conductivity": {"method": "Calculated by the harmonic theory of Allen and Feldman, in r²SCAN+rVV10 without spin, by our plane-wave PAW DFT code. That relaxed the cell's atoms again at its volume, to 0.003 eV/Å, and found its force constants by perturbation theory, at 500 eV and Γ. They were interpolated to 4×4×4 wavevectors, with the long-ranged forces of the Born charges. A mode's diffusivity sums its couplings to the others by the heat flux, and we gave that sum's delta function a Gaussian's standard deviation of 1.3 meV, which is four spacings of the lower half of the modes. The modes have Bose–Einstein statistics, and the structure is frozen at every temperature. Anharmonicity, the long free paths of sound waves, any electrons' heat and a film's interfaces are left out.", "known_error": "It usually reads low, and it failed its check on films. For about 55 bulk oxide glasses at room temperature, it gave a median 0.8 of the measured value, and 0.65 to 1.1 for eight in ten. About a quarter of those were measured as diffusivities, which we multiplied by our own heat capacities. For 19 oxide and nitride films the median was 0.8 too, but that range was 0.5 to 1.6, and it predicted the changes between one laboratory's films no better than assuming none. In–Zn and In–Ga–Zn oxides read 0.45 to 0.75, and no oxide of Hf or Zr could be checked. Other temperatures are nearly unchecked, and the cold values can be much lower still, as Si₃N₄'s was at 100 K.", "at_300_k_w_per_m_k": 0.811, "along_x_y_and_z_at_300_k_w_per_m_k": [0.856, 0.744, 0.832], "by_temperature_w_per_m_k": {"100 K": 0.351, "150 K": 0.512, "200 K": 0.639, "250 K": 0.737, "300 K": 0.811, "400 K": 0.908, "500 K": 0.965, "600 K": 1.0}}, "dielectric_response": {"method": "Perturbation theory in r²SCAN+rVV10 by our DFT code, on a shifted 2×2×2 mesh, with the ions' part from the harmonic modes at Γ. One soft mode can dominate that part in a cell.", "known_error": "These weren't themselves checked against measurements. In 356 oxide cells both constants were a median 2% above those of a method in VASP, whose static constant erred by about 25% against measured oxides. That one was 1.6 to 1.8 times too high for five of nine films with much La or Zr, and only 0.4 to 0.6 of the four highest measured constants, those of Nb₂O₅, SrTa₂O₆, LaLuO₃ and a bismuth borate.", "electronic_dielectric_constant": 3.87, "static_dielectric_constant": 15.3, "mean_born_charges_e": {"Al": 3.09, "Hf": 4.97, "O": -2.23, "Ta": 5.69}}, "run_times": ["r²SCAN+rVV10 relaxation, perturbation theory with a field and Allen–Feldman sums in our DFT code (98 atoms): 372 s on 16 vCPUs (AMD EPYC)."]}